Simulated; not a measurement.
{"formula": "BaAu4In2Ga", "space_group": "R-3m", "property": "orbital make-up of the electronic states", "method": {"name": "r²SCAN, with Löwdin's projections of the states", "program": "our DFT code", "known_error": "In our tests on 61 crystals, our DFT code and VASP agreed within 0.05 eV on a centre and 1 point on a share nine times in ten, but another choice of orbitals often changes a share by 10 to 60% of itself, and typically moves a centre by 0.1 eV, or by 0.3 for an early metal's d and 0.7 for a metal's p."}, "notes": ["Our DFT code projects the states on free atoms' orbitals, made orthogonal by Löwdin's method, and our own script averages over energy, so counts and shares are approximate.", "A shell's centre is the mean energy of the middle 80% of its filled states, over all its element's atoms, and its marks are the means around their 10% and 90% points. Its count includes its share of the bonds, so a formally empty shell has one too.", "Energies are from the Fermi level, and states are counted down to −12 eV, or −17 for Ba 5p, In 5s, In 5p, Ga 4s and Ga 4p. A shell may have gaps between its marks, so its centre is a mean and needn't be a level. Weight in a distant band can pull a mark far out, and the centre too.", "Densities of states are of both spins, and are converged to about 5%, except beside narrow peaks and in dips. Those at the Fermi level are averaged over about 0.1 eV, so beside a steep edge they take in its tail.", "The rest of the states lies in shells that aren't named, such as most elements' outer s, or in no orbital, as between the atoms. Most metals' empty p shells aren't projected on, so their neighbours' counts and shares take in part of that weight.", "The empty d shell of Ba is projected on for the shares, and not for the counts.", "The d shell of Ba is wide enough to take in part of the neighbours' states, so its weight at the Fermi level can be too high.", "These states are calculated without spin–orbit coupling, which would split Au 5d, Ba 5p and In 5p."], "values": {"filled_shells": {"Ba 5p": {"electrons_per_atom": 6.0, "centre_eV": -13.74, "lower_mark_eV": -13.9, "upper_mark_eV": -13.5}, "Au 5d": {"electrons_per_atom": 9.7, "centre_eV": -4.8, "lower_mark_eV": -6.1, "upper_mark_eV": -3.6}, "In 5s": {"electrons_per_atom": 1.5, "centre_eV": -5.38, "lower_mark_eV": -8.2, "upper_mark_eV": -1.1}, "In 5p": {"electrons_per_atom": 2.3, "centre_eV": -3.25, "lower_mark_eV": -7.4, "upper_mark_eV": -0.4}, "Ga 4s": {"electrons_per_atom": 1.4, "centre_eV": -6.47, "lower_mark_eV": -9.7, "upper_mark_eV": -1.1}, "Ga 4p": {"electrons_per_atom": 2.3, "centre_eV": -4.4, "lower_mark_eV": -7.8, "upper_mark_eV": -0.6}}, "states_at_the_fermi_level_per_eV_per_atom": 0.32, "mean_states_per_eV_per_atom_in_ranges_from_the_fermi_level": {"−1.5 to 0 eV": 0.35, "−0.3 to 0 eV": 0.37, "0 to 0.3 eV": 0.29, "0 to 1.5 eV": 0.39}, "shares_at_the_fermi_level_percent": {"In 5p": 27, "Ba 5d": 18, "Ga 4p": 12, "Au 5d": 12, "In 5s": 9, "Ga 4s": 6, "the rest": 18}, "states_at_the_fermi_level_per_eV_per_atom_of_its_element": {"Ba 5d": 0.46, "Au 5d": 0.075, "In 5s": 0.11, "In 5p": 0.35, "Ga 4s": 0.16, "Ga 4p": 0.3}}, "structure": {"cell": {"a": 4.65, "c": 29.829}, "sites": [["Ba", "3a", 0, 0, 0], ["Au", "6c", 0, 0, 0.1445], ["Au", "6c", 0, 0, 0.4068], ["In", "6c", 0, 0, 0.2434], ["Ga", "3b", 0, 0, 0.5]], "relaxed_in": "r²SCAN", "starting_structure": "a calculated one from the Alexandria database"}, "ground_state": {"method": "r²SCAN", "program": "our DFT code", "energy_above_hull_meV_per_atom": 125, "magnetic_order": "none"}, "notes_on_the_results": {"notes": ["Within 1.5 eV of the Fermi level the density of states, per eV and atom and averaged over about 0.1 eV, is highest (0.52) at +1.05 eV. Within 1.5 eV of the Fermi level it is lowest (0.24) at +0.35 eV."]}, "run_times": {"this_property": ["Our DFT code, r²SCAN single point with density of states, 2 runs (8 atoms, 9×9×9 k-mesh, 17×17×17 k-mesh for the density of states): 49 to 59 s each on 16 vCPUs (Intel Xeon).", "Of these, the runs added for the analysis of the shells (methods run: r²SCAN) used 13 vCPU-minutes.", "Of these, the runs added for the analysis of the Fermi level (methods run: r²SCAN) used 16 vCPU-minutes.", "A calculation may also rest on runs that weren't added for it."]}}